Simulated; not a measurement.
{"formula": "Re3B", "space_group": "Cmcm", "property": "relaxed structure and ground state", "method": {"name": "PBE+D3", "program": "dft", "in_general": "The crystal is relaxed with density functional theory in a plane-wave PAW code, using PBE+D3, with spin. That is PBE, a GGA functional, with the D3(BJ) correction for dispersion forces. DFT starts from a learned potential's guess (PET-MAD or PET-OMat) where that lies near the starting structure, and from the starting structure too where the guess goes far. A few collinear magnetic orders are tried wherever a moment survives, and the relaxation keeps the starting symmetry unless such an order lowers it. All this is at 0 K, for perfectly ordered crystals, without zero-point energy, spin–orbit coupling or a Hubbard U.", "caveats": ["This is the usual orthorhombic Re₃B. A monoclinic form has been made under high pressure, of which we have no coordinates."]}, "values": {"volume_Å3_per_atom": 12.27, "density_g_per_cm3": 19.27, "formation_energy_eV_per_atom": -0.229, "band_gap_eV": 0.0, "magnetic_order": "none"}, "structure": {"cell": {"a": 2.886, "b": 9.339, "c": 7.284}, "sites": [["Re", "4c", 0, 0.0755, 0.25], ["Re", "8f", 0, 0.3667, 0.0648], ["B", "4c", 0, 0.7544, 0.25]], "relaxed_in": "PBE+D3", "starting_structure": "a measured one from the Crystallography Open Database", "before_relaxation": {"space_group": "Cmcm", "cell": {"a": 2.89, "b": 9.313, "c": 7.258}, "sites": [["Re", "4c", 0, 0.0738, 0.25], ["Re", "8f", 0, 0.3655, 0.062], ["B", "4c", 0, 0.756, 0.25]]}}, "measured": ["Measured at an unlisted temperature: a = 2.890 Å, b = 9.313 Å and c = 7.258 Å (Acta Chemica Scandinavica, 1960; COD 1511311). The relaxed volume is 0.5% larger. In the measured cell, the relaxed fractional coordinates put every atom within 0.03 Å of its measured place."], "notes_on_the_results": {"notes": ["Relaxed Re₃B: space group Cmcm, 8 atoms in the primitive cell, 12.27 Å³ per atom, 19.27 g/cm³", "Neighbours: Re1 has 2 B at 2.21 Å (82° apart) and 12 Re at 2.76 to 3.04 Å. Re2 has 3 B (2 at 2.24 and 1 at 2.56 Å, the nearest two 80° apart) and 11 Re at 2.66 to 3.04 Å. B has 8 Re (2 at 2.21, 4 at 2.24 and 2 at 2.56 Å).", "Formation energy: −0.229 eV per atom, from hcp Re (space group P6_3/mmc) and α-rhombohedral B (space group R-3m).", "Magnetism: no moments. No lower state came from starting with parallel spins.", "Band gap (PBE+D3): none, so it is a metal. The density of states at the Fermi level, averaged over about 0.1 eV, is 0.57 per eV per atom."]}, "run_times": {"this_calculation": ["PBE+D3 single point, 5 runs (8 atoms): from 9 s (320 k-points, light settings) to 15 s (864 k-points) on 4 vCPUs (Intel Xeon), summing to 56 s.", "PBE+D3 relaxation (8 atoms, 432 k-points, 5 steps): 13 s on 4 vCPUs (Intel Xeon).", "PBE+D3 relaxation (8 atoms, 864 k-points, 4 steps): 8 s on 16 vCPUs (AMD EPYC).", "PBE+D3 single point with band energies (8 atoms, 432 k-points, bands at 396 k-points): 18 s on 4 vCPUs (Intel Xeon).", "s-dftd3, D3 dispersion energies at several volumes (8 atoms): 1 s on 4 vCPUs (AMD EPYC).", "Together these used 8.0 vCPU-minutes."]}}